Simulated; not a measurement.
{"formula": "Ca3Pd2Ge2", "space_group": "Pbcm", "property": "Bader charges", "method": {"name": "r²SCAN, with Bader's analysis of the density", "program": "our DFT code", "known_error": "In our tests on over 100 crystals, our DFT code's and VASP's mean charges of an element differed by 0.01 e in the median, and by about 0.3 e at most, in perchlorates, where our DFT code's match a calculation with all the electrons."}, "notes": ["Sites are numbered by element in the order of the structure's list, and are given only where an element's atoms differ by 0.05 e or more.", "A Bader charge is not an oxidation state: in a salt it's usually smaller, and in an alloy it also counts how the atoms share the space.", "Our own script averages the atoms' charges, and gives any maximum of the density on a bond between two like atoms of a non-metal or metalloid to those atoms.", "Electrons between the atoms, as in an electride, count as an atom's unless the density has a maximum there."], "structure": {"cell": {"a": 5.617, "b": 8.154, "c": 13.493}, "sites": [["Ca", "4d", 0.1474, 0.2463, 0.25], ["Ca", "8e", 0.3638, 0.6133, 0.6043], ["Pd", "8e", 0.1233, 0.5307, 0.0885], ["Ge", "4c", 0.1305, 0.25, 0], ["Ge", "4d", 0.3432, 0.5954, 0.25]], "relaxed_in": "r²SCAN", "starting_structure": "a calculated one from the Alexandria database"}, "values": {"mean_charges_e": {"Ca": 1.36, "Pd": -1.02, "Ge": -1.03}, "charges_of_unlike_sites_e": {"Ge1": -0.62, "Ge2": -1.44}, "mean_basin_volumes_Å3": {"Ca": 14.7, "Pd": 25.8, "Ge": 29.5}}, "ground_state": {"method": "r²SCAN", "program": "our DFT code", "energy_above_hull_meV_per_atom": 0, "magnetic_order": "none"}, "run_times": {"this_property": ["Our DFT code, r²SCAN single point with Bader charges (28 atoms, 150 k-points): 67 s on 16 vCPUs (Intel Xeon)."]}}